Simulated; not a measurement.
{"formula": "Ge7Si9", "space_group": "P1", "property": "band gap", "method": {"name": "HSE06, without phonons or spin–orbit coupling, but for the values that name the coupling", "program": "dft", "known_error": "In our tests on 150 semiconductors to which it gave 1 to 4 eV, HSE06 missed the measured gap by 0.3 eV on average, and was up to about 1 eV too narrow in ionic ones."}, "notes": ["HSE06's band edges were sought on its k-mesh, at points where the ground state's bands lie at or near their edges, and where its own levels pointed to a narrower gap. So a place that symmetry doesn't fix is usually taken from those bands, and is only rough.", "In our tests on 16 gaps under 4 eV, HSE06 with the coupling was 0.2 eV narrower than measured on average, and it can be 1 eV narrower in an ionic crystal.", "Coordinates of k are in the reciprocal axes of the conventional cell."], "structure": {"cell": {"a": 6.778, "b": 10.355, "c": 10.355, "alpha": 98.25, "beta": 102.58, "gamma": 102.58}, "sites": [["Ge", "1a", 0, 0, 0], ["Ge", "1a", 0.001, 0.6252, 0.8746], ["Ge", "1a", 0.0016, 0.3761, 0.1308], ["Ge", "1a", 0.1276, 0.186, 0.196], ["Ge", "1a", 0.1288, 0.4345, 0.9384], ["Ge", "1a", 0.1283, 0.8117, 0.0702], ["Ge", "1a", 0.1336, 0.5676, 0.3219], ["Ge", "1a", 0.5026, 0.1238, 0.88], ["Ge", "1a", 0.51, 0.2495, 0.2564], ["Ge", "1a", 0.5113, 0.5021, 0.0062], ["Ge", "1a", 0.5116, 0.8758, 0.1322], ["Ge", "1a", 0.6315, 0.19, 0.689], ["Ge", "1a", 0.6331, 0.8154, 0.5682], ["Ge", "1a", 0.635, 0.4425, 0.4465], ["Si", "1a", 0.0038, 0.7543, 0.26], ["Si", "1a", 0.0054, 0.1255, 0.3854], ["Si", "1a", 0.0078, 0.2476, 0.7504], ["Si", "1a", 0.0113, 0.502, 0.5099], ["Si", "1a", 0.0109, 0.8763, 0.6291], ["Si", "1a", 0.1274, 0.062, 0.8124], ["Si", "1a", 0.1317, 0.9403, 0.444], ["Si", "1a", 0.132, 0.3141, 0.5678], ["Si", "1a", 0.1339, 0.6906, 0.6904], ["Si", "1a", 0.502, 0.3783, 0.6312], ["Si", "1a", 0.5024, 0.0011, 0.5021], ["Si", "1a", 0.5032, 0.7501, 0.7552], ["Si", "1a", 0.5092, 0.6283, 0.3797], ["Si", "1a", 0.6256, 0.5641, 0.8143], ["Si", "1a", 0.6259, 0.9345, 0.9397], ["Si", "1a", 0.6287, 0.3118, 0.0672], ["Si", "1a", 0.6354, 0.6885, 0.1965], ["Si", "1a", 0.6358, 0.0628, 0.3214]], "relaxed_in": "r²SCAN", "starting_structure": "a calculated one from the Open Quantum Materials Database"}, "values": {"band_gap_eV": 1.06, "gap_type": "indirect", "valence_top_at": "Γ", "conduction_bottom_at": "near k = (−0.17, 0.17, 0.18)", "least_direct_gap_eV": 1.2, "least_direct_gap_at": "near k = (−0.04, 0.03, 0.09)", "band_gap_with_spin_orbit_eV": 1.01}, "ground_state": {"method": "r²SCAN", "program": "dft", "energy_above_hull_meV_per_atom": 8, "band_gap_eV": 0.74, "magnetic_order": "none"}, "notes_on_the_results": {"notes": ["At their nearest, the two edges' k-points lie 0.20 Å⁻¹ apart.", "The gap with spin–orbit coupling is HSE06's, less the 0.05 eV that the coupling takes from the gap in r²SCAN on this structure."]}, "run_times": {"this_property": ["HSE06 single point with band energies (32 atoms, 18 k-points, bands at 12 k-points): 80 s on 32 vCPUs (AMD EPYC).", "r²SCAN+SOC single point with band energies (32 atoms, 24 k-points, with a search for the band edges over many further k-points): 4.7 min on 16 vCPUs (AMD EPYC).", "Together these used 2.0 vCPU-hours.", "Of these, the runs added for a study of the band edges with spin–orbit coupling (methods run: r²SCAN+SOC) used 74 vCPU-minutes.", "A calculation may also rest on runs that weren't added for it."]}}